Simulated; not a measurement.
{"formula": "C6H12Li2O12S2", "space_group": "P-1", "property": "dielectric response", "method": {"name": "r²SCAN perturbation theory for the field, and r²SCAN+rVV10 finite displacements for the vibrations, at 0 K", "program": "dft"}, "notes": ["Harmonic stretches of bonds to H lie several per cent above the real ones.", "Any group that turns in the real crystal, and would add to the static permittivity, is held here in one orientation.", "The indices and the reflectance, at normal incidence, hold well below the gap and above the vibrations, and the polarisability is by Clausius and Mossotti's relation. A single permittivity is a mean over directions, and the single index and the reflectance follow from the mean electronic permittivity. The principal indices are listed lowest first, and the birefringence is their spread.", "Tensors have x along a and y in the plane of a and b, and a Born tensor is that of the atom at its site's listed position, with a row for each direction of the field. An element's sites are numbered in the structure's order.", "The listed frequencies are harmonic, at Γ and transverse, with each degenerate set given once. Stability away from Γ wasn't calculated.", "The remaining notes are on the crystal's structure and ground state.", "The gap in r²SCAN+rVV10 is typically 20 to 30% too narrow, by our tests."], "values": {"static_permittivity": 4.95, "electronic_permittivity": 2.68, "ionic_permittivity": 2.27, "refractive_index": 1.64, "principal_refractive_indices": [1.493, 1.671, 1.734], "birefringence": 0.241, "reflectance_below_the_gap": 0.058, "electronic_polarisability_Å3_per_formula_unit": 25.7, "static_permittivity_tensor": [[5.44, 0.32, -0.49], [0.32, 4.48, 0.04], [-0.49, 0.04, 4.92]], "electronic_permittivity_tensor": [[2.65, 0.29, -0.23], [0.29, 2.57, 0.09], [-0.23, 0.09, 2.81]], "born_charges_e": [{"site": "Li", "mean": 1.17, "tensor": [[1.1, -0.09, -0.13], [-0.04, 1.06, 0.11], [-0.04, 0.1, 1.36]]}, {"site": "H1", "mean": 0.56, "tensor": [[0.8, 0.24, 0.03], [0.28, 0.58, -0.03], [0.04, 0.04, 0.31]]}, {"site": "H2", "mean": 0.54, "tensor": [[0.46, 0.08, 0.3], [0.08, 0.52, 0.21], [0.18, 0.15, 0.63]]}, {"site": "H3", "mean": 0.75, "tensor": [[0.82, 0.3, 0.27], [0.48, 0.72, 0.3], [0.6, 0.47, 0.71]]}, {"site": "H4", "mean": 0.58, "tensor": [[0.73, 0.12, -0.26], [0.05, 0.31, -0.05], [-0.18, -0.2, 0.69]]}, {"site": "H5", "mean": 0.66, "tensor": [[0.37, -0.03, 0.01], [-0.11, 1.21, -0.22], [0.07, -0.42, 0.41]]}, {"site": "H6", "mean": 0.15, "tensor": [[0.16, -0.03, 0.01], [-0.07, 0.17, -0.02], [-0.01, -0.03, 0.13]]}, {"site": "C1", "mean": -0.34, "tensor": [[-0.39, 0.06, 0.29], [-0.17, -0.24, 0.27], [-0.05, -0.07, -0.38]]}, {"site": "C2", "mean": 0.63, "tensor": [[-0.07, -0.17, 0.02], [-0.35, 0.32, 0.89], [-0.34, 0.57, 1.63]]}, {"site": "C3", "mean": -0.12, "tensor": [[-0.01, -0.18, -0.28], [0.28, -0.1, -0.41], [0.38, 0.25, -0.24]]}, {"site": "O1", "mean": -1.46, "tensor": [[-1.8, 0.56, 0.43], [0.26, -1.4, -0.07], [0.51, -0.21, -1.2]]}, {"site": "O2", "mean": -1.46, "tensor": [[-1.46, -0.78, -0.32], [-0.68, -1.75, -0.43], [-0.15, -0.38, -1.19]]}, {"site": "O3", "mean": -1.01, "tensor": [[-1.04, -0.13, -0.17], [-0.12, -1.09, -0.02], [-0.14, -0.04, -0.88]]}, {"site": "O4", "mean": -1.53, "tensor": [[-1.14, 0, -0.09], [0.12, -1.38, 0.51], [-0.38, 0.41, -2.06]]}, {"site": "O5", "mean": -1.29, "tensor": [[-0.76, -0.1, 0.05], [-0.11, -1.01, -0.78], [-0.01, -0.9, -2.09]]}, {"site": "O6", "mean": -1.17, "tensor": [[-1.2, -0.13, 0.07], [-0.22, -1.19, 0], [-0.28, 0.21, -1.12]]}, {"site": "S", "mean": 3.32, "tensor": [[3.43, 0.27, -0.22], [0.33, 3.25, -0.25], [-0.21, 0.06, 3.29]]}], "infrared_active_frequencies_cm-1": [110, 136, 145, 163, 181, 191, 199, 201, 258, 276, 316, 326, 359, 363, 366, 418, 461, 478, 518, 521, 555, 572, 594, 625, 639, 678, 692, 737, 835, 889, 949, 1022, 1121, 1172, 1202, 1224, 1319, 1420, 1453, 1564, 1633, 1659, 3084, 3219, 3394, 3592, 3596, 3677], "permittivity_that_each_adds": [0.03, 0.05, 0.05, 0.18, 0.06, 0.04, 0.13, 0.24, 0.07, 0.01, 0.05, 0.16, 0.09, 0.06, 0.06, 0.1, 0.01, 0.04, 0.04, 0.02, 0.04, 0.06, 0.15, 0.06, 0.04, 0.04, 0.03, 0.06, 0.0, 0.0, 0.02, 0.04, 0.01, 0.05, 0.06, 0.01, 0.0, 0.0, 0.03, 0.0, 0.01, 0.0, 0.03, 0.0, 0.01, 0.01, 0.0, 0.01], "other_optical_frequencies_cm-1": [82, 94, 110, 141, 145, 157, 173, 183, 203, 221, 242, 255, 278, 322, 338, 348, 370, 427, 447, 485, 487, 515, 529, 549, 581, 611, 619, 639, 683, 731, 750, 782, 880, 976, 980, 1072, 1177, 1209, 1252, 1313, 1448, 1636, 1644, 1645, 1716, 3091, 3219, 3383, 3593, 3611, 3642], "highest_polar_longitudinal_frequency_cm-1": 3703}, "structure": {"cell": {"a": 6.196, "b": 7.092, "c": 8.088, "alpha": 72.7, "beta": 69.34, "gamma": 66.55}, "sites": [["Li", "2i", 0.1975, 0.318, 0.0997], ["H", "2i", 0.0928, 0.0071, 0.3101], ["H", "2i", 0.1787, 0.0953, 0.4203], ["H", "2i", 0.2849, 0.6739, 0.8733], ["H", "2i", 0.3489, 0.6967, 0.0837], ["H", "2i", 0.3609, 0.9042, 0.9478], ["H", "2i", 0.4679, 0.2195, 0.3959], ["C", "2i", 0.3409, 0.3938, 0.6075], ["C", "2i", 0.3581, 0.5504, 0.6691], ["C", "2i", 0.4816, 0.3425, 0.4407], ["O", "2i", 0.1084, 0.5684, 0.2243], ["O", "2i", 0.1454, 0.1112, 0.6552], ["O", "2i", 0.2026, 0.0796, 0.2992], ["O", "2i", 0.1996, 0.1686, 0.9173], ["O", "2i", 0.2183, 0.5919, 0.8348], ["O", "2i", 0.4336, 0.751, 0.9633], ["S", "2i", 0.1301, 0.2664, 0.7476]], "relaxed_in": "r²SCAN+rVV10", "starting_structure": "a measured one from the Crystallography Open Database"}, "ground_state": {"method": "r²SCAN+rVV10", "program": "dft", "energy_above_hull_meV_per_atom": 104, "magnetic_order": "none"}, "notes_on_the_results": {"notes": ["Of the 2.27 that the ions add to the mean permittivity, 0.24 comes from the vibration at 201 cm⁻¹ (kinetic energy 64% O and 21% Li). The lowest vibration that adds 0.1 or more is at 163 cm⁻¹ (69% O and 11% Li), and adds 0.18. The polar vibrations' mean frequency, weighted by what each adds and taken over inverse squares, is 278 cm⁻¹. That leaves out those under 145 cm⁻¹, which together add only 0.08.", "The lowest optical vibration's kinetic energy is 70% O and 23% S, and the highest one's 93% H.", "The structure's symmetry forbids piezoelectricity.", "The remaining notes are on the crystal's structure and ground state.", "Its volume ends 6% smaller than in the measured structure from which it began. The calculation leaves out thermal and zero-point expansion."], "on_the_method": {"known_error": "In our tests against measurements, in r²SCAN, electronic permittivities of main-group and closed-shell compounds were typically 4% too high (65 crystals), and static ones under 20 were 4% off (85, mostly measured at room temperature), but no tested crystal was molecular or hydrogen-bonded."}}, "run_times": {"this_property": ["r²SCAN+rVV10 finite-difference Γ-point phonons with their ground state (34 atoms, 48 k-points): 5.5 min on 16 vCPUs (AMD EPYC).", "r²SCAN DFPT permittivity and Born charges with their ground state (34 atoms, 48 k-points, further k-points of its own for the field's response): 30 s on 16 vCPUs (Intel Xeon).", "Together these used 96 vCPU-minutes."]}}